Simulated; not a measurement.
{"formula": "Hf2C", "space_group": "Fd-3m", "property": "dilute substitutional solute", "of": {"solute": "Al"}, "method": {"name": "r²SCAN supercell, relaxed in a fixed cell and corrected for its strain", "program": "dft", "known_error": "In pure non-magnetic metals, plain r²SCAN missed 22 measured heats of solution by 0.13 eV on average and up to 0.5, 32 changes of volume by 0.6 Å³ and up to 3.8, with transition metals' the worst, and 18 bindings with a vacancy by 0.07 eV and up to 0.2, and all three heats at saturation were 0.3 to 0.7 eV too high; no compound was checked."}, "notes": ["One atom of Al took the place of one of Hf or C in a supercell of 72 atoms that repeats every 11.3 Å, and the atoms were relaxed in the fixed cell. Each of two unlike sites was calculated.", "The values leave out spin–orbit coupling."], "values": {"replaces": "Hf", "heat_of_solution_from_its_element_eV": 1.82, "chemical_potential_of_the_replaced_atom_for_that_heat_from_its_element_eV": 0.0, "heat_of_solution_at_saturation_eV": 2.91, "change_of_volume_Å3_per_solute_atom": -5.1}, "structure": {"origin_choice": 2, "cell": {"a": 9.244}, "sites": [["Hf", "32e", 0.2445, 0.2445, 0.2445], ["C", "16c", 0, 0, 0]], "relaxed_in": "r²SCAN", "starting_structure": "a calculated one from the Alexandria database"}, "ground_state": {"method": "r²SCAN", "program": "dft", "energy_above_hull_meV_per_atom": 8, "magnetic_order": "none"}, "notes_on_the_results": {"notes": ["Its heat of solution on Hf is 1.82 eV, counted from fcc Al (space group Fm-3m). That is for the growth of the host that favours the solute most, with a chemical potential, counted from the element at 0 K, of 0.00 eV for Hf, in equilibrium with elemental Hf. The heat would be 3.13 eV on C, in the growth that favours each. At saturation the heat on Hf is 2.91 eV, with chemical potentials, counted from the elements at 0 K, of −1.09 eV for Al and 0.00 eV for Hf, in equilibrium with elemental Hf, solid Hf₃C₂ from Alexandria and solid Hf₃AlC from Alexandria. That heat depends on how stable solid Hf₃C₂ and solid Hf₃AlC really are, for which only a predicted structure was used. The higher the heat at saturation, the less dissolves.", "With the Al on Hf, relaxing moves the nearest atoms: 3 C by 0.04 Å inwards. The Al ends 0.12 Å off the site, and as nearest neighbours has 3 C at 2.16 Å. By the cell's stress and the host's bulk modulus, each atom of Al would shrink the crystal by 5.1 Å³, or 31% of a mean atom's volume. This state has no moments, and no run started with one on the solute.", "On C the Al would change the volume by +14.0 Å³, and has 6 Hf at 2.52 Å.", "No site between the atoms was calculated. Each cell was relaxed again after the Al had been pushed 0.3 Å off its place, so that no symmetry could hold it. That gained no more than 0.02 eV. A lower form may still have been missed. Zero-point motion and the entropy of vibrations are left out."]}, "run_times": {"this_property": ["Choice of a supercell: 2 s on 16 vCPUs (Intel Xeon).", "r²SCAN single point, 3 runs (12 atoms, 750 k-points): 2.1 to 2.7 min each on 4 vCPUs (Intel Xeon), summing to 7.1 min.", "r²SCAN single point, 2 runs (72 atoms, 5×5×5 k-mesh): 6.5 to 7.0 min each on 16 vCPUs.", "r²SCAN relaxation in a fixed cell, 6 runs (72 atoms, 18 k-points): from 84 s (4 steps) to 7.0 min (5 steps) on 16 vCPUs, summing to 27 min.", "Together these used 11 vCPU-hours.", "Its runs, timed or not, include those on the perfect crystal, but not any shared ones behind its elements' energies and its competing phases."]}}